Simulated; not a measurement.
{"formula": "MgAg4In", "space_group": "C2/m", "property": "Bader charges", "method": {"name": "r²SCAN, with Bader's analysis of the density", "program": "our DFT code", "known_error": "In our tests on over 100 crystals, our DFT code's and VASP's mean charges of an element differed by 0.01 e in the median, and by about 0.3 e at most, in perchlorates, where our DFT code's match a calculation with all the electrons."}, "notes": ["Sites are numbered by element in the order of the structure's list, and are given only where an element's atoms differ by 0.05 e or more.", "A Bader charge is not an oxidation state: in a salt it's usually smaller, and in an alloy it also counts how the atoms share the space.", "Our own script averages the atoms' charges, and gives any maximum of the density on a bond between two like atoms of a non-metal or metalloid to those atoms.", "Electrons between the atoms, as in an electride, count as an atom's unless the density has a maximum there."], "structure": {"cell": {"a": 4.882, "b": 9.273, "c": 4.876, "beta": 98.36}, "sites": [["Mg", "2a", 0, 0, 0], ["Ag", "4g", 0, 0.3315, 0], ["Ag", "4h", 0, 0.1662, 0.5], ["In", "2d", 0, 0.5, 0.5]], "relaxed_in": "r²SCAN", "starting_structure": "a calculated one from the Alexandria database"}, "values": {"mean_charges_e": {"Mg": 1.57, "Ag": -0.45, "In": 0.24}, "charges_of_unlike_sites_e": {"Ag1": -0.5, "Ag2": -0.41}, "mean_basin_volumes_Å3": {"Mg": 6.3, "Ag": 20.8, "In": 19.7}}, "ground_state": {"method": "r²SCAN", "program": "our DFT code", "energy_above_hull_meV_per_atom": 7, "magnetic_order": "none"}, "run_times": {"this_property": ["Our DFT code, r²SCAN single point with Bader charges (6 atoms, 800 k-points): 31 s on 4 vCPUs (AMD EPYC)."]}}